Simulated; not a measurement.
{"formula": "RbCeCdS3", "space_group": "Cmcm", "property": "effective masses", "method": {"name": "r²SCAN+rVV10 without spin–orbit coupling or phonons, as the bare bands' conductivity masses, averaged over each edge's carriers at 300 K", "program": "The DFT code and BoltzTraP2 26.3.1"}, "notes": ["A carrier's mass is the harmonic mean over directions.", "The distance to the next band is the least at one k-point, among the states within 0.1 eV of the edge.", "The moments are held in their order, which a real crystal may have lost at 300 K. Another order, even of nearly the same energy, can halve or double a heavy mass.", "Values are capped at 50 mₑ. A heavier mass is only rough, and the interpolation's noise can make it far too light.", "The remaining notes are on the crystal's structure and ground state.", "r²SCAN leaves the 4f electron of trivalent Ce at the Fermi level, which can make an insulator a metal. A partly filled 4f shell has several states in r²SCAN, and a calculation can end in one that is up to 0.1 eV per atom above the lowest.", "r²SCAN+rVV10 can choose the wrong magnetic order, or give one to a crystal that really has none."], "caution": "Some of these results are doubtful; see the notes after them.", "structure": {"cell": {"a": 4.253, "b": 14.464, "c": 11.062}, "sites": [["Rb", "4c", 0, 0.2578, 0.25], ["Ce", "4a", 0, 0, 0], ["Cd", "4c", 0, 0.539, 0.25], ["S", "4c", 0, 0.9367, 0.25], ["S", "8f", 0, 0.374, 0.5564]], "relaxed_in": "r²SCAN+rVV10", "starting_structure": "a calculated one from the Open Quantum Materials Database"}, "values": {"electron_mass_mₑ": 21, "electron_masses_by_direction_mₑ": {"along a": 9.9, "along c": 30, "along b": "over 50"}, "electron_density_of_states_mass_mₑ": 22, "effective_density_of_conduction_states_at_300_K_per_cm3": 2.7e+21, "distance_to_the_next_conduction_band_of_its_spin_eV": 0.0, "hole_mass_mₑ": "over 50", "hole_masses_by_direction_mₑ": {"along a": "over 50", "along c": "over 50", "along b": "over 50"}, "hole_density_of_states_mass_mₑ": 30, "effective_density_of_valence_states_at_300_K_per_cm3": 4.1e+21, "distance_to_the_next_valence_band_of_its_spin_eV": 0.0}, "ground_state": {"method": "r²SCAN+rVV10", "program": "dft", "energy_above_hull_meV_per_atom": 29, "magnetic_order": "antiferromagnetic"}, "notes_on_the_results": {"notes": ["Electrons: 9.95 mₑ along a, 29.8 along c and 130 along b, with a harmonic mean of 21.2. Their density-of-states mass, with all bands and valleys, is 22.4 mₑ. Two bands of one spin meet at the edge, to within 5 meV.", "Holes: 220 mₑ along a, 240 along c and 1400 along b, with a harmonic mean of 320. Their density-of-states mass, with all bands and valleys, is 30.1 mₑ. At the edge's own wavevector, the next band of its spin lies 0.02 eV lower. Among the states within 0.1 eV of the edge, that vertical distance falls to zero.", "The gap of these bands, 1.07 eV, is well under HSE06's, 3.38, so their edges may be other states than the real ones, or have other shapes.", "The conduction band may be cerium's 4f, which r²SCAN misplaces.", "The magnetic cell is twice as large as the crystal's primitive cell. That folds the bands, so the next band can be the same one, brought from another wavevector.", "The interpolation failed our checks on a uniform k-mesh of 90 points, so these masses are from one of 224, with any finer points near the band edges.", "The remaining notes are on the crystal's structure and ground state.", "Beside the open 4f shell of trivalent Ce, the gap in r²SCAN+rVV10 usually opens at the 4f levels, and one of this size was typically a third of HSE06's in our tests."], "on_the_method": {"known_error": "We have no test on magnets or on bands as narrow as its electrons' and holes', whose masses depend strongly on the functional, and whose real carriers often hop as small polarons."}}, "run_times": {"this_property": ["r²SCAN+rVV10 single point with band energies, 14 runs (24 atoms, 72 k-points, spin-polarised): from 49 s (bands at 1 k-point) to 7.2 min (bands at 481 k-points) on 16 vCPUs, summing to 42 min.", "BoltzTraP2, band interpolation and Boltzmann transport (24 atoms, 18 bands, 171 irreducible k-points): 6 s on 4 vCPUs (AMD EPYC).", "BoltzTraP2, band interpolation and Boltzmann transport (24 atoms, 18 bands, 1,349 irreducible k-points): 61 s on 32 vCPUs (AMD EPYC).", "Together these used 12 vCPU-hours."]}}